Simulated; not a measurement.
{"property": "formation energy and charge levels of a defect in a 2D semiconductor or insulator", "host": "monolayer WS₂ (2H)", "formula": "WS2", "defect": "Tl on a site of S", "symbol": "Tl_S", "series": ["Atoms on a site of S, in monolayer WS₂, with what is put in changing", "Monolayers with Tl on the site of an anion, with the host changing"], "method": "Plane-wave PAW DFT in our DFT code, on a free-standing monolayer that repeats only in its plane, with no symmetry and no vibrations. r²SCAN+rVV10 made 66 rough relaxations in a cell of 48 sites at one k-point, from different sites, remade bonds, random moves and net spins, and from the lowest neutral shapes among 120 relaxations in a learned potential. The search had no starts from the learned potential PET-MAD. In 3,051 other cases its starts gave a neutral form over 0.1 eV (4% of a typical gap) below the other first starts' in 1.0%, and such a form of another defect in 2.4%. That test covered only neutral states. r²SCAN+rVV10 relaxed the lowest few at each charge in the main cell of 108 sites at Γ, and HSE06, which has no dispersion here, relaxed the lowest few of those, and each charge's shape at the next. r²SCAN+rVV10 also tried HSE06's lowest. rev-vdW-DF2 relaxed only r²SCAN+rVV10's lowest, or failing that HSE06's. Each of these three functionals has its own lattice, which is held. Forces were brought under 0.025 eV/Å. The charges from −2 to +2 were tried. The screened hybrid is a single point on HSE06's structure. It is r²SCAN with a share of exact exchange that follows the sheet's calculated screening, from 7% at short range to 100% at long range. Spin–orbit coupling is only in the values that name it, which are single points with any moment along the normal. Each listed charge's lowest state in the main cell was tested by our DFT code's search for lower electronic states. A charged cell is corrected to a lone defect by our own form of the dielectric-slab correction (after Komsa and others, Phys. Rev. X 4, 031044), with r²SCAN+rVV10's static polarisabilities and the far atoms' potentials.", "lab_check_and_known_error": "This kind missed its lab check for levels, sites and ionisation energies, and passed it for the type of doping. The levels were measured by tunnelling in Mo and W dichalcogenides on substrates, while these sheets are free, and are themselves uncertain by 0.1 to 0.35 eV. With spin–orbit shifts added, HSE06's one-electron levels missed 21 measured depths by 0.30 eV on average (14% of the gap, against a mark of 10%), mostly by being shallower, and ordered 87% of clearly different pairs rightly. Its charge transition levels missed 12 by 0.29 eV (15%), the screened hybrid's by 0.27 (14%), and both ordered only 55% rightly. HSE06 had the measured type of doping in 24 of 26 cases, and the site, shape or spin in 10 of 14, some of them measured on thicker crystals, and two hosts' ionisation energies missed by 3% on average. Before doubtful measurements were set aside those were 25 of 29, 10 of 15 and, for three hosts, 6%. No formation energy was checked against a measurement. In r²SCAN+rVV10, and mostly in Mo and W dichalcogenides, a cell about twice as large moved formation energies and levels by 0.02 eV on average (under 1% of the mean energy or gap), though a shallow carrier's can move by 0.2. In that functional VASP repeated 49 formation energies to 0.02 eV on average (0.7% of their mean size), and 99 levels to under 0.01 eV (0.3% of the gap). In 59 cases from across this kind, a search with three times the starts found an HSE06 state that was over 0.1 eV lower (4% of a typical gap) at 10 of 195 charges, by up to 0.85 eV, though at none in a Mo or W dichalcogenide.", "definitions": "A defect counts as named while its guests stay near their sites and no other atom leaves its own by most of a bond. Other defects of the same atoms, such as swaps, weren't searched in full. Charge transition levels are thermodynamic, between the lowest shapes and spins found at each charge, and include the weakly screened energy of charging a sheet in vacuum. Of the band gaps, only the screened hybrid's and G₀W₀'s have that energy too, so a level just beyond another method's edge (a negative depth) can be inside a free sheet's gap. The screened hybrid's depths can be a few tenths of an eV too large, as its gap is mostly wider than G₀W₀'s and lacks spin–orbit coupling. A substrate or a dielectric would narrow the gap, and make donors and acceptors shallower. A carrier spreads over the cell if its mean weight on the outer half of the atoms is over 60% of that on all. A charge that is only such a carrier isn't counted, and a method that doesn't hold a charge has no value for its levels. A defect that is positive at mid-gap acts as a donor, and one that is negative as an acceptor, while a neutral one may still be a deep trap. There two charges are given where a level lies within 0.1 eV, and a neutral defect's spread carrier counts as given up. The screening length is 2π times the in-plane polarisability. One-electron levels are Kohn–Sham eigenvalues above that method's valence band, aligned by the far atoms with no charge correction. They're among the ten bands on either side of the last filled one, less those that spread over the cell. Without spin or spin–orbit coupling each holds two electrons. HSE06's solid reservoirs have r²SCAN+rVV10's cells, which are scaled to its own minimum unless they hold layers, chains or molecules. In a limit that is rich in one of the host's elements, the monolayer sets the other's, and no further compound is considered. A method in which the monolayer is unstable against its elements has no such limits. Heights count from the bent sheet, and nearest atoms are in Å from the defect's middle, with z along the normal. Moments are Hirshfeld's. A small v is a vacancy.", "notes": ["At the charge +2, r²SCAN+rVV10 didn't hold a further hole at the defect.", "In r²SCAN+rVV10 the level to the charge -2 lies well inside the conduction band, and isn't listed."], "host_values": {"lattice_constants_Å": {"HSE06": [3.159], "r²SCAN+rVV10": [3.17], "rev-vdW-DF2": [3.173]}, "bonds_in_HSE06_Å": {"W–S": [2.4]}, "band_gap_eV": {"HSE06": 2.36, "screened hybrid": 2.93, "r²SCAN+rVV10": 1.97, "rev-vdW-DF2": 1.86, "r²SCAN+rVV10 with spin–orbit coupling": 1.71, "G₀W₀ from r²SCAN, on HSE06's structure": 2.7}, "valence_band_from_the_vacuum_eV": {"HSE06": -6.11, "screened hybrid": -6.43, "r²SCAN+rVV10": -5.95, "rev-vdW-DF2": -5.93, "r²SCAN+rVV10 with spin–orbit coupling": -5.72}, "static_screening_length_in_r²SCAN+rVV10_Å": 37.7, "formation_energy_eV_per_formula_unit": {"HSE06": -2.74, "r²SCAN+rVV10": -2.55, "rev-vdW-DF2": -2.49}}, "formation_energy_when_neutral_eV": {"from hcp Tl and α-S": {"HSE06": 3.03, "r²SCAN+rVV10": 3.05, "rev-vdW-DF2": 2.93}, "on the two limits": "They are lower bounds, since a guest's own compounds with the host's elements may form first, which can raise them by several eV.", "W-rich, with Tl from hcp Tl": {"HSE06": 1.66, "r²SCAN+rVV10": 1.78, "rev-vdW-DF2": 1.68}, "S-rich, with Tl from hcp Tl": {"HSE06": 3.03, "r²SCAN+rVV10": 3.05, "rev-vdW-DF2": 2.93}}, "charge_with_the_Fermi_level_at_mid_gap": {"HSE06": "0", "screened hybrid": "0", "r²SCAN+rVV10": "0", "rev-vdW-DF2": "0"}, "charges_stable_within_the_gap": {"HSE06": [1, 0, -1], "screened hybrid": [1, 0, -1]}, "charge_transition_levels": [{"transition": "(+1/0)", "from_the_vacuum_eV": {"HSE06": -5.21, "screened hybrid": -5.26, "r²SCAN+rVV10": -5.26, "rev-vdW-DF2": -5.27, "r²SCAN+rVV10 with spin–orbit coupling": -5.27}, "above_the_valence_band_eV": {"HSE06": 0.9, "screened hybrid": 1.17, "r²SCAN+rVV10": 0.69, "rev-vdW-DF2": 0.66, "r²SCAN+rVV10 with spin–orbit coupling": 0.45}, "below_the_conduction_band_eV": {"HSE06": 1.46, "screened hybrid": 1.76, "r²SCAN+rVV10": 1.28, "rev-vdW-DF2": 1.2, "r²SCAN+rVV10 with spin–orbit coupling": 1.26}}, {"transition": "(0/-1)", "from_the_vacuum_eV": {"HSE06": -4.11, "screened hybrid": -4.14, "r²SCAN+rVV10": -4.15, "rev-vdW-DF2": -4.17, "r²SCAN+rVV10 with spin–orbit coupling": -4.17}, "above_the_valence_band_eV": {"HSE06": 2.0, "screened hybrid": 2.29, "r²SCAN+rVV10": 1.8, "rev-vdW-DF2": 1.76, "r²SCAN+rVV10 with spin–orbit coupling": 1.55}, "below_the_conduction_band_eV": {"HSE06": 0.36, "screened hybrid": 0.64, "r²SCAN+rVV10": 0.17, "rev-vdW-DF2": 0.11, "r²SCAN+rVV10 with spin–orbit coupling": 0.16}}], "agreement_of_the_methods": "HSE06, r²SCAN+rVV10 and rev-vdW-DF2 agree on the sign of the formation energy from the elements, and span 0.12 eV, or 4% of the largest. HSE06, screened hybrid, r²SCAN+rVV10 and rev-vdW-DF2 agree on its charge at mid-gap. From the vacuum, the 4 functionals' (+1/0) levels span 0.06 eV, or 3% of HSE06's gap. From the vacuum, the 4 functionals' (0/-1) levels span 0.06 eV, or 3% of HSE06's gap.", "states": [{"charge": 1, "method": "HSE06", "net_spin_μB": 0, "structure": "One Tl lies 1.65 Å outwards from a site of S, with 3 W at 3.70 Å.", "Bader_charges_e": ["Tl +0.68"], "one_electron_levels_in_the_gap_eV": {"HSE06": ["1.64 (×2): empty, 66% on W, 31% on S"], "r²SCAN+rVV10 with spin–orbit coupling": ["0.92 (×2): empty", "1.04 (×2): empty"]}, "charge_correction_eV": 0.92, "nearest_atoms": ["Tl 0.01 0.00 3.15", "W -0.01 -1.75 -0.11", "W 1.51 0.88 -0.11", "W -1.53 0.88 -0.11", "S 1.52 2.66 1.49", "S 1.53 -2.65 1.49", "S -3.08 0.00 1.50", "S -1.55 -2.65 1.49", "S 3.06 0.00 1.49", "S -1.54 2.66 1.50", "S -0.01 0.00 -1.71"]}, {"charge": 0, "method": "HSE06", "net_spin_μB": 1, "structure": "One Tl lies 1.43 Å outwards and 0.06 Å sideways from a site of S, with 3 W at 3.49 and 3.52 (×2) Å.", "largest_moments_μB": ["W 0.40", "W 0.38"], "Bader_charges_e": ["Tl +0.57"], "one_electron_levels_in_the_gap_eV": {"HSE06": ["0.96: up, filled, 66% on W, 31% on S", "1.94: up, empty, 66% on W, 29% on S, 5% on Tl", "2.02 (×2): down, empty, 64% on W, 31% on S, 6% on Tl"], "r²SCAN+rVV10 with spin–orbit coupling": ["0.75: filled", "1.29 (×2): empty", "1.37: empty"]}, "nearest_atoms": ["Tl 0.00 0.03 2.92", "W 0.00 -1.75 -0.08", "W 1.58 0.82 -0.12", "W -1.58 0.83 -0.12", "S -1.55 -2.67 1.51", "S 1.55 2.61 1.49", "S -1.55 2.62 1.49", "S 1.55 -2.67 1.51", "S 3.11 -0.04 1.51", "S -3.11 -0.04 1.51", "S 0.00 -0.01 -1.69"]}, {"charge": -1, "method": "HSE06", "net_spin_μB": 2, "structure": "One Tl lies 1.23 Å outwards from a site of S, with 3 W at 3.36 Å.", "largest_moments_μB": ["W 0.51", "W 0.51", "W 0.51", "Tl 0.07"], "Bader_charges_e": ["Tl +0.44"], "one_electron_levels_in_the_gap_eV": {"HSE06": ["1.23 (×2): up, filled, 66% on W, 29% on S, 5% on Tl", "0.01: down, filled, 56% on W, 43% on S", "0.24: down, filled, 52% on W, 29% on Tl, 19% on S", "2.34 (×2): down, empty, 65% on W, 28% on S, 7% on Tl"], "r²SCAN+rVV10 with spin–orbit coupling": ["1.00: filled", "1.09: filled", "1.64 (×2): empty"]}, "charge_correction_eV": 0.76, "nearest_atoms": ["Tl 0.00 0.00 2.74", "W 0.00 -1.80 -0.10", "W 1.56 0.90 -0.10", "W -1.56 0.90 -0.10", "S 1.55 -2.68 1.51", "S 3.10 0.00 1.51", "S 1.55 2.68 1.51", "S -3.10 0.00 1.51", "S -1.55 -2.68 1.51", "S -1.55 2.68 1.51", "S 0.00 0.00 -1.65"], "next_states_found": [{"higher_by_eV": {"HSE06": 0.09}, "net_spin_μB": 0, "structure": "One Tl lies 1.26 Å outwards and 0.13 Å sideways from a site of S, with 3 W at 3.37 Å."}]}], "run_times": ["r²SCAN+rVV10 single point in our DFT code (48 atoms): 13 s on 4 vCPUs (AMD EPYC).", "r²SCAN+rVV10 rough relaxations of the search, up to eight in turn, in our DFT code, 17 runs (48 atoms): 41 to 2,743 s each on 4 vCPUs (AMD EPYC 9755).", "relaxations with a learned potential, and not DFT (48 atoms): 2 s on one shared H100.", "r²SCAN+rVV10 single point in our DFT code, 5 runs (108 atoms): 21 to 131 s each on 16 vCPUs (AMD EPYC, AMD EPYC 9755).", "r²SCAN+rVV10 relaxation in our DFT code, 7 runs (108 atoms): 71 to 1,207 s each on 16 vCPUs (AMD EPYC 9755).", "HSE06 single point in our DFT code (108 atoms): 15 s on one H200.", "HSE06 relaxation in our DFT code, 9 runs (108 atoms): 11 to 43 s each on one H100.", "HSE06 search for a lower electronic state in our DFT code, 4 runs (108 atoms): 31 to 52 s each on one H100.", "r²SCAN+rVV10 search for a lower electronic state in our DFT code, 4 runs (108 atoms): 309 to 465 s each on 16 vCPUs (AMD EPYC 9755).", "screened hybrid single point in our DFT code (108 atoms): 20 s on one H200.", "screened hybrid single point with a search for a lower electronic state in our DFT code, 3 runs (108 atoms): 37 to 88 s each on one H100.", "rev-vdW-DF2 single point in our DFT code (108 atoms): 19 s on 16 vCPUs (AMD EPYC).", "rev-vdW-DF2 relaxation with a search for a lower electronic state in our DFT code, 3 runs (108 atoms): 71 to 518 s each on 16 vCPUs (AMD EPYC 9755, Intel Xeon 6975P-C).", "r²SCAN+rVV10 spin–orbit single point in our DFT code (108 atoms): 9 s on one H200.", "r²SCAN+rVV10 spin–orbit single point with a search for a lower electronic state in our DFT code, 3 runs (108 atoms): 32 to 36 s each on one H100."]}